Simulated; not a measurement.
{"formula": "SrAg10In2", "space_group": "Fmmm", "property": "orbital make-up of the electronic states", "method": {"name": "r²SCAN, with Löwdin's projections of the states", "program": "our DFT code", "known_error": "In our tests on 61 crystals, our DFT code and VASP agreed within 0.05 eV on a centre and 1 point on a share nine times in ten, but another choice of orbitals often changes a share by 10 to 60% of itself, and typically moves a centre by 0.1 eV, or by 0.3 for an early metal's d and 0.7 for a metal's p."}, "notes": ["Our DFT code projects the states on free atoms' orbitals, made orthogonal by Löwdin's method, and our own script averages over energy, so counts and shares are approximate.", "A shell's centre is the mean energy of the middle 80% of its filled states, over all its element's atoms, and its marks are the means around their 10% and 90% points. Its count includes its share of the bonds, so a formally empty shell has one too.", "Energies are from the Fermi level, and states are counted down to −12 eV, or −17 for In 5s and In 5p. A shell may have gaps between its marks, so its centre is a mean and needn't be a level. Weight in a distant band can pull a mark far out, and the centre too.", "Densities of states are of both spins, and are converged to about 5%, except beside narrow peaks and in dips. Those at the Fermi level are averaged over about 0.1 eV, so beside a steep edge they take in its tail.", "The empty d shell of Sr is projected on for the shares, and not for the counts.", "The d shell of Sr is wide enough to take in part of the neighbours' states, so its weight at the Fermi level can be too high.", "These states are calculated without spin–orbit coupling, which would split In 5p."], "caution": "Some of these results are doubtful; see the notes after them.", "structure": {"cell": {"a": 5.616, "b": 13.329, "c": 14.004}, "sites": [["Sr", "4a", 0, 0, 0], ["Ag", "8e", 0.25, 0.25, 0], ["Ag", "16m", 0, 0.1105, 0.3923], ["Ag", "16m", 0, 0.1817, 0.1723], ["In", "8d", 0.25, 0, 0.25]], "relaxed_in": "r²SCAN", "starting_structure": "a calculated one from the Alexandria database"}, "values": {"filled_shells": {"Ag 4d": {"electrons_per_atom": 9.9, "centre_eV": -4.9, "lower_mark_eV": -6.0, "upper_mark_eV": -3.8}, "In 5s": {"electrons_per_atom": 1.2, "centre_eV": -6.23, "lower_mark_eV": -8.8, "upper_mark_eV": -1.2}, "In 5p": {"electrons_per_atom": 2.7, "centre_eV": -3.34, "lower_mark_eV": -7.0, "upper_mark_eV": -0.6}}, "states_at_the_fermi_level_per_eV_per_atom": 0.29, "mean_states_per_eV_per_atom_in_ranges_from_the_fermi_level": {"−1.5 to 0 eV": 0.28, "−0.3 to 0 eV": 0.28, "0 to 0.3 eV": 0.31, "0 to 1.5 eV": 0.34}, "shares_at_the_fermi_level_percent": {"In 5p": 23, "Sr 4d": 11, "Ag 4d": 10, "In 5s": 5, "the rest": 50}, "states_at_the_fermi_level_per_eV_per_atom_of_its_element": {"Sr 4d": 0.41, "Ag 4d": 0.038, "In 5s": 0.093, "In 5p": 0.43}}, "ground_state": {"method": "r²SCAN", "program": "our DFT code", "energy_above_hull_meV_per_atom": 62, "magnetic_order": "none"}, "notes_on_the_results": {"notes": ["Within 1.5 eV of the Fermi level the density of states, per eV and atom and averaged over about 0.1 eV, is highest (0.43) at the upper end of that range. Within 1.5 eV of the Fermi level it is lowest (0.25) at −1.30 eV.", "The rest of the states lies in shells that aren't named, such as most elements' outer s, or in no orbital, as between the atoms. At the Fermi level it is so large that the named shells are a poor description. Most metals' empty p shells aren't projected on, so their neighbours' counts and shares take in part of that weight."]}, "run_times": {"this_property": ["Our DFT code, r²SCAN single point with density of states, 2 runs (13 atoms, 8×8×8 k-mesh, 14×14×14 k-mesh for the density of states): 57 s to 2.7 min each on 16 vCPUs.", "Of these, the runs added for the analysis of the shells (methods run: r²SCAN) used 43 vCPU-minutes.", "Of these, the runs added for the analysis of the Fermi level (methods run: r²SCAN) used 15 vCPU-minutes.", "A calculation may also rest on runs that weren't added for it."]}}